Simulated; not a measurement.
{"formula": "AgMgGaSe3", "space_group": "Cm", "property": "point defect", "of": {"defect": "V on Mg's site"}, "method": {"name": "r²SCAN+rVV10 supercell at one k-point, searched from several starting structures in PBEsol, corrected for its size, and set against HSE06's band edges", "program": "VASP 6.6.1, with our DFT code for the band edges and the permittivity, and pydefect 0.10.1 for the correction", "known_error": "Twenty-nine levels of Ti to Cu, nearly all in tetrahedral semiconductors, were 0.2 eV from measured ones on average, but both in gaps of over 3.5 eV were 0.8 too high; formation energies were 0.5 eV off for Schottky and Frenkel pairs, nearly all in halides, and a like calculation of neutral oxygen vacancies was 0.8 eV off."}, "notes": ["Charges from +3 to −3 were calculated, in a supercell of 48 atoms whose images lie 10.1 Å apart. There, at one mean-value k-point, away from Γ, VASP relaxed 39 defect structures with PBEsol, and then, with r²SCAN+rVV10, the best at each charge that the defect held. A relaxation stops, often at its first step in the second functional, once it is predicted to gain under 4 meV more in the first or 8 meV in the second, and that gain is counted. One that runs out of steps may have up to 50 meV left. The size correction (after Kumagai and Oba) uses a static permittivity of 8.3 to 9.9 by axis.", "Where V has a partly filled d or f shell, its levels are less sure, since r²SCAN misplaces such a shell.", "Only the nearest neighbours are listed, so longer bonds may be left out.", "The remaining notes are on the crystal's structure and ground state.", "r²SCAN+rVV10 puts Cu's and Ag's filled d levels too high, so such a compound's gap is typically 0.6 to 1.1 eV too narrow, and can close."], "caution": "Some of these results are doubtful; see the notes after them.", "structure": {"cell": {"a": 13.7, "b": 4.051, "c": 6.013, "beta": 115.65}, "sites": [["Ag", "2a", 0, 0, 0], ["Mg", "2a", 0.3271, 0, 0.3167], ["Ga", "2a", 0.6588, 0, 0.6695], ["Se", "2a", 0.1665, 0, 0.4377], ["Se", "2a", 0.4977, 0, 0.7179], ["Se", "2a", 0.8182, 0, 0.0538]], "relaxed_in": "r²SCAN+rVV10", "starting_structure": "a calculated one, made by putting other elements into a structure from the Materials Project or the Crystallography Open Database and relaxing it with the learned potential PET-OMat"}, "values": {"host_band_gap_eV": 1.3, "stable_charges": [1, 0], "transition_levels": [{"charges": "+1/0", "above_valence_band_eV": 0.68, "below_conduction_band_eV": 0.61}], "formation_energy_with_fermi_level_at_valence_band_top_eV": {"+1": 0.47, "0": 1.15, "-1": 3.21}, "formation_energy_with_fermi_level_in_mid_gap_eV": 1.12, "growth_for_these_energies": {"favours_the_defect": "most", "chemical_potentials_from_elements_at_0_K_eV": {"V": -1.67, "Mg": -2.35}, "in_equilibrium_with": ["the phases into which the crystal would decompose, in its place", "elemental Ag", "solid MgSe from the Materials Project", "solid AgGaSe₂ from the Materials Project", "solid V₃Se₄ from the Materials Project", "solid MgGa₂Se₄ (structure by analogy)"]}, "unpaired_electrons": {"+1": 2, "0": 3}, "capture_of_a_carrier": {"charge_before": 0, "captures": "hole", "zero_phonon_line_eV": 0.68, "relaxation_energy_eV": 0.32, "mean_phonon_energy_meV": 21, "huang_rhys_factor": 14.9, "classical_barrier_to_nonradiative_capture_eV": 0.11, "emission_peak_if_radiative_eV": 0.37, "emission_width_at_300_K_eV": 0.31}}, "ground_state": {"method": "r²SCAN+rVV10", "program": "our DFT code", "energy_above_hull_meV_per_atom": 37, "magnetic_order": "none"}, "notes_on_the_results": {"notes": ["Aligned by the mean electrostatic potential, HSE06's valence-band top lies 0.36 eV below r²SCAN+rVV10's, and its conduction-band bottom 0.22 eV above r²SCAN+rVV10's, whose gap is 0.71 eV with the supercell's settings. Unless it is said below, a deep level stays put while those edges move, so its depth changes by that edge's shift.", "At a charge of +1, with two unpaired electrons and 89% of the atoms' spin on one V, it has 4 Se at 2.43 to 2.50 Å, where Mg had 4 Se at 2.53 to 2.60 Å. At a charge of 0, with three unpaired electrons and 91% of the atoms' spin on one V, it has 4 Se at 2.50 to 2.58 Å, where Mg had 4 Se at 2.53 to 2.60 Å.", "These energies put the crystal 37 meV per atom above its competing phases of other formulas, so it is taken as level with them, which narrows the chemical potentials' range or fixes them.", "At a charge of 0 the defect can capture a hole from the valence-band top, which frees 0.68 eV. The atoms then move, by 4.0 amu^½ Å in mass-weighted distance, and give 0.32 eV to phonons, so the emission peaks at 0.37 eV. Of that relaxation, 0.09 eV is the correction for the cell's size, mostly for the ions' polarisation beyond it. The motion and its forces are only those within the cell. By the forces that set off that motion, the phonons' mean energy is 21 meV, and so the Huang–Rhys factor is 15. That makes the band 0.19 eV wide at half its height in the cold, and 0.31 eV at 300 K. The two states' parabolas cross 0.11 eV up, which is the classical barrier to capture without light. Any error in HSE06's gap passes into these energies. Stiff modes rule the phonons' mean energy, so the Huang–Rhys factor is a lower bound. This isn't the light of a transition within V's own d or f shells, which wasn't calculated. In our tests in GaN, this method's emission peaks were 0.15 to 0.9 eV too low.", "With the Fermi level at the valence-band top, the formation energy is 2.15 eV at a charge of +3, 5.87 eV at −2 and 8.00 eV at −3. By these runs those charges are never stable, and in a larger cell the defect may not keep them."]}, "run_times": {"this_property": ["Our DFT code, r²SCAN single point, 2 runs (6 atoms): 11 s (64 k-points) and 38 s (243 k-points) on 4 vCPUs (Intel Xeon).", "Our DFT code, r²SCAN single point with band energies, 3 runs (6 atoms): from 9 s (135 k-points, bands at 4 k-points) to 66 s (144 k-points, bands at 283 k-points) on 4 vCPUs, summing to 85 s.", "Our DFT code, HSE06 single point with band energies (6 atoms, 135 k-points, bands at 2 k-points): 62 s on 16 vCPUs (AMD EPYC).", "Our DFT code, r²SCAN DFPT Γ-point phonons, permittivity and Born charges with their ground state (6 atoms, 144 k-points, further k-points of its own for the field's response): 1.7 min on 4 vCPUs (AMD EPYC 9R45).", "pydefect, finite-size charge corrections, 46 runs: 2 to 4 s each on 4 vCPUs, summing to 1.9 min.", "Its runs, timed or not, include those on the perfect crystal, and any on an element, but not those behind its hull of competing phases."]}}